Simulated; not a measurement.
{"formula": "CuAuGa2Te4", "space_group": "I-42m", "property": "Mössbauer parameters", "of": {"nucleus": "197Au"}, "method": {"name": "r²SCAN+rVV10", "program": "dft", "known_error": "Those of linear gold(I) were 11 to 38% too small, and those of square-planar gold(III) up to 1.9 mm/s off, most of all where the measured one is near zero."}, "notes": ["Spin–orbit coupling is left out, which can move the gradients at and beside Au and Te. In our tests it moved some heavy elements' by next to nothing, and Bi's in Bi₂Se₃ by over half.", "The remaining notes are on the crystal's structure and ground state.", "r²SCAN+rVV10 puts Cu's and Ag's filled d levels too high, so such a compound's gap is typically 0.6 to 1.1 eV too narrow, and can close."], "structure": {"cell": {"a": 6.078, "c": 12.224}, "sites": [["Cu", "2a", 0, 0, 0], ["Au", "2b", 0, 0, 0.5], ["Ga", "4d", 0, 0.5, 0.25], ["Te", "8i", 0.2387, 0.2387, 0.1223]], "relaxed_in": "r²SCAN+rVV10", "starting_structure": "a calculated one from the Alexandria database"}, "values": {"sites": {"Au": {"isomer_shift_mm_per_s": null, "quadrupole_splitting_mm_per_s": -0.14, "Vzz_1e21_V_per_m2": -1.31, "asymmetry": 0, "Vzz_axis": "along c"}}}, "ground_state": {"method": "r²SCAN+rVV10", "program": "dft", "energy_above_hull_meV_per_atom": 35, "magnetic_order": "none"}, "notes_on_the_results": {"notes": ["The parameters are for atoms at rest. Velocities are for the γ ray of 77.3 keV. The splitting has the sign of eQVzz, for the ground level's tabulated quadrupole moment Q of +547 mb (Stone, IAEA, INDC(NDS)-0833, 2021).", "At Au the isomer shift comes out as −0.39 mm/s.", "By Löwdin's projections in the DFT code, Au's d orbitals hold 9.79 electrons, and dxy + dx²−y² − (dxz + dyz)/2 − dz² is −0.02, with z along the axis of Vzz. These counts move charge from anions to cations, so they compare only between sites with like neighbours, and to about 0.03 electron. A positive imbalance makes Vzz more positive, but uneven p orbitals, which aren't counted, often outweigh it.", "The isomer shift is against a source in Pt, from the density at the nucleus by a straight line that is fitted to the measured shifts of 12 sites. It misses those by nearly a fifth of their range, so the shift isn't given as a value."]}, "run_times": {"this_property": ["r²SCAN+rVV10 single point with electric field gradients (8 atoms, 2,025 k-points): 2.8 min on 4 vCPUs (Intel Xeon).", "r²SCAN+rVV10 single point with electric field gradients on a coarser k-mesh as a check (8 atoms, 864 k-points): 2.0 min on 4 vCPUs (Intel Xeon).", "r²SCAN+rVV10 single point (8 atoms, 392 k-points): 40 s on 4 vCPUs (AMD EPYC).", "Together these used 22 vCPU-minutes."]}}